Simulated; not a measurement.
{"formula": "CsLiHgTe2", "space_group": "I-4m2", "property": "point defect", "of": {"defect": "Fe on Li's site"}, "method": {"name": "HSE06 supercell at one k-point, with the atoms held where r²SCAN+rVV10 left them after a search in PBEsol, and corrected for its size", "program": "VASP 6.6.1, with our DFT code for the band gap and the permittivities, and pydefect 0.10.1 for the correction", "known_error": "Twelve levels of V to Ni in five semiconductors, none an oxide or halide, lay 0.2 eV too near the valence band on average and up to 0.75."}, "notes": ["Charges from +3 to −1 were calculated, in a supercell of 50 atoms whose images lie 10.7 Å apart. There, at one mean-value k-point, away from Γ, VASP relaxed 26 defect structures with PBEsol, and then, with r²SCAN+rVV10, the best at each charge that the defect held. A relaxation stops, often at its first step in the second functional, once it is predicted to gain under 4 meV more in the first or 8 meV in the second, and that gain is counted. One that runs out of steps may have up to 50 meV left. The size correction (after Kumagai and Oba) uses a static permittivity of 10.1 to 13.8 by axis.", "Only the nearest neighbours are listed, so longer bonds may be left out.", "The remaining notes are on the crystal's structure and ground state.", "Without spin–orbit coupling, a narrow gap in r²SCAN+rVV10 of a compound of Sb, Te, Hg or Tl can be too wide as well as too narrow.", "With spin–orbit coupling a gap in r²SCAN+rVV10 is usually too narrow, so it needn't be nearer the real one than the gap without."], "caution": "Some of these results are doubtful; see the notes after them.", "values": {"host_band_gap_eV": 1.5, "stable_charges": [2, 1, 0], "further_charges_may_be_stable": true, "transition_levels": [{"charges": "+2/+1", "above_valence_band_eV": 0.01, "below_conduction_band_eV": 1.49}, {"charges": "+1/0", "above_valence_band_eV": null, "below_conduction_band_eV": null}]}, "structure": {"cell": {"a": 4.621, "c": 15.528}, "sites": [["Cs", "2a", 0, 0, 0], ["Li", "2c", 0, 0.5, 0.25], ["Hg", "2d", 0, 0.5, 0.75], ["Te", "4e", 0, 0, 0.3593]], "relaxed_in": "r²SCAN+rVV10", "starting_structure": "a guess, made by putting other elements into another crystal's structure, and relaxing or resizing it with learned potentials"}, "ground_state": {"method": "r²SCAN+rVV10", "program": "our DFT code", "energy_above_hull_meV_per_atom": 0, "magnetic_order": "none"}, "notes_on_the_results": {"notes": ["VASP then ran HSE06 on four of the defect's structures and on the perfect cell, with the atoms held. Those are the states that were stable in r²SCAN or might become so, with any other spin that lay lowest in PBEsol but that neither of the two could hold, and the hybrid hasn't tested any other charge. The valence-band top is the perfect cell's highest level, moved by r²SCAN's step from its k-point to the true top, and the gap of 1.5 eV is HSE06's by our DFT code. These values leave out spin–orbit coupling, which narrows the ground state's gap by 0.22 eV.", "As the Fermi level rises through the gap, the defect's charge goes from +2 to +1, then 0. (+2/+1) lies 0.01 eV above the valence-band top and 1.49 eV below the conduction-band bottom. (+1/0) isn't settled: at a charge of 0, a further electron may well be held like the one before it, but this method can't show by how much. It isn't known whether the defect can turn negative.", "Counting from the valence-band top, the study from r²SCAN+rVV10's energies, in the same gap, has (+2/+1) at 0.48 eV; (+1/0) at 1.31 eV.", "At a charge of +1, with four unpaired electrons and 96% of the atoms' spin on one Fe, it has 4 Te at 2.70 to 2.75 Å and 2 Hg at 3.26 to 3.35 Å, where Li had 4 Te at 2.87 Å and 4 Hg at 3.27 Å (of which 2 Hg are now 3.49 to 3.52 Å away). At a charge of +2, with five unpaired electrons and 85% of the atoms' spin on one Fe, it has 4 Te at 2.66 Å, where Li had 4 Te at 2.87 Å and 4 Hg at 3.27 Å (of which 4 Hg are now 3.49 Å away).", "In HSE06 some of the charge is in a band at a charge of +3, so that state is left out.", "Where Fe has a partly filled d or f shell, its levels are less sure, since its structures and spins come from semilocal functionals, and a hybrid too can misplace such a shell. That near the valence-band top, and at so high a charge, (+2/+1) may not lie in the gap at all, given the error of the correction for the cell's size.", "These further numbers aren't settled. By HSE06's own states, at +3, +2, +1 and 0, (+1/0) lies 0.08 eV inside the conduction band.", "The remaining notes are on the crystal's structure and ground state.", "Learned potentials relaxed some other structures of this formula and put them higher, and DFT didn't calculate them, so one may still be lower."]}, "run_times": {"this_property": ["Our DFT code, r²SCAN single point, 2 runs (5 atoms): 5 s (75 k-points) and 7 s (243 k-points) on 4 vCPUs (Intel Xeon).", "Our DFT code, r²SCAN single point with band energies, 3 runs (5 atoms): from 9 s (75 k-points, bands at 3 k-points) to 16 s (75 k-points, bands at 54 k-points) on 4 vCPUs (Intel Xeon), summing to 36 s.", "Our DFT code, HSE06 single point (5 atoms, 147 k-points): 51 s on 16 vCPUs (Intel Xeon).", "Our DFT code, r²SCAN DFPT Γ-point phonons, permittivity and Born charges with their ground state (5 atoms, 147 k-points, 588-point k-mesh for the density and further k-points of its own for the field's response): 61 s on 16 vCPUs (Intel Xeon).", "pydefect, finite-size charge corrections, 29 runs: 2 to 3 s each on 4 vCPUs, summing to 70 s.", "Its runs, timed or not, include those on the perfect crystal, and the semilocal search for the defect's structures."]}}